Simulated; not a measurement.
{"formula": "Cu2ZnSiS4", "space_group": "Pmn2_1", "property": "relaxed structure and ground state", "method": {"name": "rev-vdW-DF2", "program": "VASP 6.6.1", "in_general": "The crystal is relaxed with density functional theory in VASP, a plane-wave PAW code, using rev-vdW-DF2, a nonlocal van der Waals functional, with spin. DFT starts from a learned potential's guess (PET-MAD or PET-OMat) where that lies near the starting structure, and from the starting structure too where the guess goes far. A few collinear magnetic orders are tried wherever a moment survives, and the relaxation keeps the starting symmetry unless such an order lowers it. All this is at 0 K, for perfectly ordered crystals, without zero-point energy, spin–orbit coupling or a Hubbard U. VASP gives the energies, forces and stresses, and our own optimiser moves the atoms and the cell, with the stress corrected for the finite cutoff."}, "values": {"volume_Å3_per_atom": 18.11, "density_g_per_cm3": 4.0, "formation_energy_eV_per_atom": -0.599, "band_gap_eV": 1.29, "least_direct_gap_eV": 1.29, "magnetic_order": "none"}, "structure": {"cell": {"a": 7.338, "b": 6.428, "c": 6.144}, "sites": [["Cu", "4b", 0.2481, 0.1726, 0], ["Zn", "2a", 0, 0.3486, 0.4902], ["Si", "2a", 0, 0.6702, 0.9888], ["S", "2a", 0, 0.3543, 0.8728], ["S", "2a", 0, 0.6809, 0.3404], ["S", "4b", 0.2377, 0.8351, 0.8704]], "relaxed_in": "rev-vdW-DF2", "starting_structure": "a measured one from the Crystallography Open Database", "before_relaxation": {"space_group": "Pmn2_1", "cell": {"a": 7.437, "b": 6.4, "c": 6.139}, "sites": [["Cu", "4b", 0.2474, 0.1743, 0], ["Zn", "2a", 0, 0.3475, 0.496], ["Si", "2a", 0, 0.6743, 0.9921], ["S", "2a", 0, 0.3611, 0.874], ["S", "2a", 0, 0.6784, 0.3411], ["S", "4b", 0.2373, 0.8276, 0.8783]]}}, "measured": ["Measured at an unlisted temperature: a = 7.437 Å, b = 6.400 Å and c = 6.139 Å (Rosmus and Aitken, Acta Crystallographica E, 2011; COD 2229829). The relaxed volume is 0.8% smaller. In the measured cell, the relaxed fractional coordinates put every atom within 0.06 Å of its measured place."], "notes_on_the_results": {"notes": ["Relaxed Cu₂ZnSiS₄: space group Pmn2_1, 16 atoms in the primitive cell, 18.11 Å³ per atom, 4.00 g/cm³", "Neighbours: Cu has 4 S at 2.28 to 2.31 Å [CuS₄ tetrahedron, angles 105 to 113°]. Zn has 4 S (1 at 2.33, 1 at 2.35 and 2 at 2.37 Å) [ZnS₄ tetrahedron]. Si has 4 S (1 at 2.15, 1 at 2.16 and 2 at 2.17 Å) [SiS₄ tetrahedron]. S1 has 1 Si at 2.15 Å, 2 Cu at 2.30 Å and 1 Zn at 2.35 Å. S2 has 1 Si at 2.16 Å, 2 Cu at 2.29 Å and 1 Zn at 2.33 Å. S3 has 1 Si at 2.17 Å, 2 Cu at 2.28 and 2.31 Å and 1 Zn at 2.37 Å. The shortest Cu–Zn distance is 3.59 Å, Cu–Cu 3.64 Å, Cu–Si 3.67 Å and Zn–Si 3.67 Å.", "Formation energy: −0.599 eV per atom, from fcc Cu (space group Fm-3m), hcp Zn (space group P6_3/mmc), Si (space group Fd-3m) and orthorhombic S₈ (space group Fddd).", "Magnetism: no moments survive from a start with parallel spins.", "Band gap (rev-vdW-DF2): 1.29 eV, direct, at Γ."]}, "run_times": {"this_calculation": ["VASP, rev-vdW-DF2 single point, 2 runs (16 atoms): 29 s (3×3×3 k-mesh, spin-polarised, light settings) and 58 s (72 k-points) on 32 vCPUs (AMD EPYC).", "The learned potential PET-OMat, finite-difference Hessian to precondition DFT's relaxation (16 atoms): 13 s on 4 vCPUs (AMD EPYC).", "VASP, rev-vdW-DF2 relaxation (16 atoms, 3×3×3 k-mesh, 3 steps): 69 s on 32 vCPUs (AMD EPYC).", "VASP, rev-vdW-DF2 single point with band energies (16 atoms, 36 k-points, bands at 76 k-points): 2.8 min on 32 vCPUs (AMD EPYC).", "Together these used 2.9 vCPU-hours."]}}